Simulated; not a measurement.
{"series": "Guests on S's site in PbS (Fm-3m)", "what_changes": "the guest", "about": "These values are gathered from the members' own records, and the series may have further members that aren't given here. A pair of members is compared in the methods that have both. The methods disagree on it if two put it in opposite orders, each by more than any stated margin, and it's otherwise too close to tell if one is within that margin. Signs are counted likewise. A percentage is null where the mean size is within the margin. Agreement between methods doesn't show that they're right.", "quantities": [{"quantity": "the donor level, at which it stops being positive, in eV below the conduction-band bottom", "methods_and_checks": ["Each member is one guest atom in a supercell at one k-point, corrected for the cell's size, and usually by a larger cell in r²SCAN, which in narrow gaps has four. With VASP its structures were searched for in PBEsol and relaxed in r²SCAN, with rVV10 where that is named. The hybrids HSE06 and DD-RSH-CAM, in our DFT code, start mainly from those and from each other's, and r²SCAN's levels are set against HSE06's band edges, so the three aren't independent. Spin–orbit coupling is left out. Where an element has several sites, members may be on different ones. A value that isn't settled is left out, and the members' own records have further doubts. On 104 measured levels r²SCAN was 14% of the gap off on average, which passed our mark. It missed on 3d metals on a site and in Ge. On 105 measured levels HSE06 was 13% of the gap off on average, which passed our mark. It missed on 3d metals on a site, on interstitials and in Ge. On 98 measured levels DD-RSH-CAM was 16% of the gap off on average, which passed our mark. It missed on 3d metals on a site, on interstitials, in Ge, on single acceptors, on interstitial hydrogen and on 3d metals. The tests of the method as it's run here weren't blind: the calculation, and our rules for which values count, were refined after results on those cases had been seen, though nothing was fitted to them. In earlier blind tests against measurement, all three passed our mark on hydrogen and missed it on single donors, and r²SCAN passed it on 3d metals and missed it on single acceptors. A level in the gap is never negative, so the tally of signs says nothing here."], "members": [{"member": "H", "note": "A hydrogen-like model gives it in each method.", "r²SCAN+rVV10": 0.0, "HSE06": 0.0, "DD-RSH-CAM": 0.0}, {"member": "B", "note": "It is (+3/−3) in each method.", "r²SCAN+rVV10": 0.34, "HSE06": 0.29, "DD-RSH-CAM": 0.19}, {"member": "C", "note": "It is (+2/−2) in r²SCAN+rVV10. It is (+3/−2) in HSE06. It isn't settled in DD-RSH-CAM.", "r²SCAN+rVV10": 0.79, "HSE06": 0.61}, {"member": "N", "note": "None was found in each method."}, {"member": "O", "note": "None was found in each method."}, {"member": "F", "note": "A hydrogen-like model gives it in each method.", "r²SCAN+rVV10": 0.0, "HSE06": 0.0, "DD-RSH-CAM": 0.0}, {"member": "Si", "note": "None is counted, though there may be one, in DD-RSH-CAM. It isn't settled in r²SCAN+rVV10 and HSE06."}, {"member": "P", "note": "None was found in each method."}, {"member": "Cl", "note": "A hydrogen-like model gives it in each method.", "r²SCAN+rVV10": 0.0, "HSE06": 0.0, "DD-RSH-CAM": 0.0}, {"member": "Ge", "note": "It is (+2/−1) in HSE06. None is counted, though there may be one, in r²SCAN+rVV10 and DD-RSH-CAM.", "HSE06": 0.72}, {"member": "As", "note": "None was found in each method."}, {"member": "Se", "note": "None was found in each method."}, {"member": "Br", "note": "A hydrogen-like model gives it in each method.", "r²SCAN+rVV10": 0.0, "HSE06": 0.0, "DD-RSH-CAM": 0.0}, {"member": "Sn", "note": "It is (+4/0) in r²SCAN+rVV10. It is (+4/−2) in HSE06 and DD-RSH-CAM.", "r²SCAN+rVV10": 0.48, "HSE06": 0.42, "DD-RSH-CAM": 0.32}, {"member": "Sb", "note": "None was found in each method."}, {"member": "Te", "note": "None was found in each method."}, {"member": "I", "note": "A hydrogen-like model gives it in each method.", "r²SCAN+rVV10": 0.0, "HSE06": 0.0, "DD-RSH-CAM": 0.0}, {"member": "Bi", "note": "It is (+3/−1) in HSE06. None was found in r²SCAN+rVV10 and DD-RSH-CAM.", "HSE06": 0.78}], "agreement": {"margin": 0.05, "all methods": {"on_each_member's_sign": {"agree": 3, "disagree": 0, "too_close_to_tell": 5}, "on_each_pair's_order": {"agree": 18, "disagree": 0, "too_close_to_tell": 10}}, "r²SCAN+rVV10 against HSE06": {"on_each_member's_sign": {"agree": 3, "disagree": 0, "too_close_to_tell": 5}, "on_each_pair's_order": {"agree": 18, "disagree": 0, "too_close_to_tell": 10}, "mean_difference": 0.0363, "mean_absolute_difference_as_percent_of_the_mean_size": 22.0, "mean_absolute_difference_in_changes_between_members_as_percent_of_their_mean_size": 23.6}, "DD-RSH-CAM against HSE06": {"on_each_member's_sign": {"agree": 2, "disagree": 0, "too_close_to_tell": 5}, "on_each_pair's_order": {"agree": 11, "disagree": 0, "too_close_to_tell": 10}, "mean_difference": -0.0286, "mean_absolute_difference_as_percent_of_the_mean_size": 28.2, "mean_absolute_difference_in_changes_between_members_as_percent_of_their_mean_size": 27.2}}}, {"quantity": "the acceptor level, at which it turns negative, in eV above the valence-band top", "methods_and_checks": ["Each member is one guest atom in a supercell at one k-point, corrected for the cell's size, and usually by a larger cell in r²SCAN, which in narrow gaps has four. With VASP its structures were searched for in PBEsol and relaxed in r²SCAN, with rVV10 where that is named. The hybrids HSE06 and DD-RSH-CAM, in our DFT code, start mainly from those and from each other's, and r²SCAN's levels are set against HSE06's band edges, so the three aren't independent. Spin–orbit coupling is left out. Where an element has several sites, members may be on different ones. A value that isn't settled is left out, and the members' own records have further doubts. On 104 measured levels r²SCAN was 14% of the gap off on average, which passed our mark. It missed on 3d metals on a site and in Ge. On 105 measured levels HSE06 was 13% of the gap off on average, which passed our mark. It missed on 3d metals on a site, on interstitials and in Ge. On 98 measured levels DD-RSH-CAM was 16% of the gap off on average, which passed our mark. It missed on 3d metals on a site, on interstitials, in Ge, on single acceptors, on interstitial hydrogen and on 3d metals. The tests of the method as it's run here weren't blind: the calculation, and our rules for which values count, were refined after results on those cases had been seen, though nothing was fitted to them. In earlier blind tests against measurement, all three passed our mark on hydrogen and missed it on single donors, and r²SCAN passed it on 3d metals and missed it on single acceptors. A level in the gap is never negative, so the tally of signs says nothing here."], "members": [{"member": "H", "note": "None is counted, though there may be one, in each method."}, {"member": "B", "note": "It is (+3/−3) in each method.", "r²SCAN+rVV10": 0.46, "HSE06": 0.51, "DD-RSH-CAM": 0.4}, {"member": "C", "note": "It is (+2/−2) in r²SCAN+rVV10. It is (+3/−2) in HSE06. It isn't settled in DD-RSH-CAM.", "r²SCAN+rVV10": 0.01, "HSE06": 0.19}, {"member": "N", "note": "A hydrogen-like model gives it in each method.", "r²SCAN+rVV10": 0.0, "HSE06": 0.0, "DD-RSH-CAM": 0.0}, {"member": "O", "note": "None was found in each method."}, {"member": "F", "note": "None is counted, though there may be one, in each method."}, {"member": "P", "note": "A hydrogen-like model gives it in each method.", "r²SCAN+rVV10": 0.0, "HSE06": 0.0, "DD-RSH-CAM": 0.0}, {"member": "Cl", "note": "None is counted, though there may be one, in each method."}, {"member": "Ge", "note": "It is (+2/−1) in HSE06. It isn't settled in r²SCAN+rVV10 and DD-RSH-CAM.", "HSE06": 0.08}, {"member": "As", "note": "A hydrogen-like model gives it in each method.", "r²SCAN+rVV10": 0.0, "HSE06": 0.0, "DD-RSH-CAM": 0.0}, {"member": "Se", "note": "None was found in each method."}, {"member": "Br", "note": "None is counted, though there may be one, in each method."}, {"member": "Sn", "note": "It is (+4/−2) in HSE06 and DD-RSH-CAM.", "r²SCAN+rVV10": 0.36, "HSE06": 0.39, "DD-RSH-CAM": 0.26}, {"member": "Sb", "note": "A hydrogen-like model gives it in each method.", "r²SCAN+rVV10": 0.0, "HSE06": 0.0, "DD-RSH-CAM": 0.0}, {"member": "Te", "note": "None was found in each method."}, {"member": "I", "note": "None is counted, though there may be one, in each method."}, {"member": "Bi", "note": "It is (+3/−1) in HSE06. A hydrogen-like model gives it in r²SCAN+rVV10 and DD-RSH-CAM.", "r²SCAN+rVV10": 0.0, "HSE06": 0.02, "DD-RSH-CAM": 0.0}], "agreement": {"margin": 0.05, "all methods": {"on_each_member's_sign": {"agree": 2, "disagree": 0, "too_close_to_tell": 6}, "on_each_pair's_order": {"agree": 13, "disagree": 0, "too_close_to_tell": 15}}, "r²SCAN+rVV10 against HSE06": {"on_each_member's_sign": {"agree": 2, "disagree": 0, "too_close_to_tell": 6}, "on_each_pair's_order": {"agree": 13, "disagree": 0, "too_close_to_tell": 15}, "mean_difference": -0.035, "mean_absolute_difference_as_percent_of_the_mean_size": 25.2, "mean_absolute_difference_in_changes_between_members_as_percent_of_their_mean_size": 26.5}, "DD-RSH-CAM against HSE06": {"on_each_member's_sign": {"agree": 2, "disagree": 0, "too_close_to_tell": 5}, "on_each_pair's_order": {"agree": 11, "disagree": 0, "too_close_to_tell": 10}, "mean_difference": -0.0371, "mean_absolute_difference_as_percent_of_the_mean_size": 28.3, "mean_absolute_difference_in_changes_between_members_as_percent_of_their_mean_size": 27.0}}}, {"quantity": "formation energy from the elements at 0 K, with the Fermi level in mid-gap, in eV", "methods_and_checks": ["The guest comes from its element at 0 K, and any atom that it replaces returns to its own, so no compound limits their chemical potentials. The Fermi level is in the middle of HSE06's gap, and each method has its own lowest charge there. The elements have r²SCAN's structures and magnetic orders in each method, but for weak moments and moves worth under 0.05 eV, and any change that r²SCAN found in a larger supercell is added in each. Unless it's noted otherwise, the r²SCAN and rev-vdW-DF2 values are VASP's, shifted by our DFT code's difference from it on single points in r²SCAN. The HSE06 value comes from the same code and supercells as its levels, with no dispersion forces. The rev-vdW-DF2 value comes from single points in VASP on r²SCAN's structures and spins, at each charge within 0.5 eV of the lowest in r²SCAN. HSE06's and rev-vdW-DF2's formation energies haven't been checked against measurements."], "members": [{"member": "H", "r²SCAN+rVV10": 2.33, "HSE06": 2.04, "rev-vdW-DF2": 2.32}, {"member": "C", "r²SCAN+rVV10": 5.33, "HSE06": 5.42, "rev-vdW-DF2": 4.98}, {"member": "N", "r²SCAN+rVV10": 3.22, "HSE06": 3.41, "rev-vdW-DF2": 3.04}, {"member": "O", "r²SCAN+rVV10": -0.42, "HSE06": -0.3, "rev-vdW-DF2": -0.48}, {"member": "F", "r²SCAN+rVV10": -2.05, "HSE06": -2.09, "rev-vdW-DF2": -1.93}, {"member": "Si", "r²SCAN+rVV10": 3.27, "rev-vdW-DF2": 2.97}, {"member": "P", "r²SCAN+rVV10": 1.51, "HSE06": 1.44, "rev-vdW-DF2": 1.4}, {"member": "Cl", "r²SCAN+rVV10": -0.86, "HSE06": -0.72, "rev-vdW-DF2": -0.74}, {"member": "Ge", "r²SCAN+rVV10": 2.89, "HSE06": 2.85, "rev-vdW-DF2": 2.58}, {"member": "As", "r²SCAN+rVV10": 1.4, "HSE06": 1.35, "rev-vdW-DF2": 1.33}, {"member": "Se", "r²SCAN+rVV10": 0.05, "HSE06": 0.0, "rev-vdW-DF2": 0.13}, {"member": "Br", "r²SCAN+rVV10": -0.2, "HSE06": -0.28, "rev-vdW-DF2": -0.06}, {"member": "Sn", "r²SCAN+rVV10": 3.27, "HSE06": 3.27, "rev-vdW-DF2": 2.97}, {"member": "Sb", "r²SCAN+rVV10": 1.97, "HSE06": 1.91, "rev-vdW-DF2": 1.92}, {"member": "Te", "r²SCAN+rVV10": 0.75, "HSE06": 0.67, "rev-vdW-DF2": 0.83}, {"member": "I", "r²SCAN+rVV10": 0.63, "HSE06": 0.56, "rev-vdW-DF2": 0.74}, {"member": "Bi", "r²SCAN+rVV10": 2.42, "HSE06": 2.37, "rev-vdW-DF2": 2.31}], "agreement": {"margin": 0.1, "all methods": {"on_each_member's_sign": {"agree": 15, "disagree": 0, "too_close_to_tell": 2}, "on_each_pair's_order": {"agree": 129, "disagree": 0, "too_close_to_tell": 7}}, "rev-vdW-DF2 against r²SCAN+rVV10": {"on_each_member's_sign": {"agree": 15, "disagree": 0, "too_close_to_tell": 2}, "on_each_pair's_order": {"agree": 130, "disagree": 0, "too_close_to_tell": 6}, "mean_difference": -0.0706, "mean_absolute_difference_as_percent_of_the_mean_size": 7.7, "mean_absolute_difference_in_changes_between_members_as_percent_of_their_mean_size": 9.0}, "HSE06 against r²SCAN+rVV10": {"on_each_member's_sign": {"agree": 15, "disagree": 0, "too_close_to_tell": 1}, "on_each_pair's_order": {"agree": 116, "disagree": 0, "too_close_to_tell": 4}, "mean_difference": -0.0212, "mean_absolute_difference_as_percent_of_the_mean_size": 4.8, "mean_absolute_difference_in_changes_between_members_as_percent_of_their_mean_size": 5.5}}}, {"quantity": "its charge with the Fermi level in mid-gap", "methods_and_checks": ["Each member is one guest atom in a supercell at one k-point, corrected for the cell's size, and usually by a larger cell in r²SCAN, which in narrow gaps has four. With VASP its structures were searched for in PBEsol and relaxed in r²SCAN, with rVV10 where that is named. The hybrids HSE06 and DD-RSH-CAM, in our DFT code, start mainly from those and from each other's, and r²SCAN's levels are set against HSE06's band edges, so the three aren't independent. Spin–orbit coupling is left out. Where an element has several sites, members may be on different ones. A value that isn't settled is left out, and the members' own records have further doubts. On 104 measured levels r²SCAN was 14% of the gap off on average, which passed our mark. It missed on 3d metals on a site and in Ge. On 105 measured levels HSE06 was 13% of the gap off on average, which passed our mark. It missed on 3d metals on a site, on interstitials and in Ge. On 98 measured levels DD-RSH-CAM was 16% of the gap off on average, which passed our mark. It missed on 3d metals on a site, on interstitials, in Ge, on single acceptors, on interstitial hydrogen and on 3d metals. The tests of the method as it's run here weren't blind: the calculation, and our rules for which values count, were refined after results on those cases had been seen, though nothing was fitted to them. In earlier blind tests against measurement, all three passed our mark on hydrogen and missed it on single donors, and r²SCAN passed it on 3d metals and missed it on single acceptors. In the tallies, a charge of 0 or two equal charges count as too close to tell."], "members": [{"member": "H", "r²SCAN+rVV10": 1.0, "HSE06": 1.0, "DD-RSH-CAM": 1.0}, {"member": "C", "r²SCAN+rVV10": -2.0, "HSE06": -2.0}, {"member": "N", "r²SCAN+rVV10": -1.0, "HSE06": -1.0, "DD-RSH-CAM": -1.0}, {"member": "O", "r²SCAN+rVV10": 0.0, "HSE06": 0.0, "DD-RSH-CAM": 0.0}, {"member": "F", "r²SCAN+rVV10": 1.0, "HSE06": 1.0, "DD-RSH-CAM": 1.0}, {"member": "Si", "r²SCAN+rVV10": -2.0, "DD-RSH-CAM": -2.0}, {"member": "P", "r²SCAN+rVV10": -1.0, "HSE06": -1.0, "DD-RSH-CAM": -1.0}, {"member": "Cl", "r²SCAN+rVV10": 1.0, "HSE06": 1.0, "DD-RSH-CAM": 1.0}, {"member": "Ge", "r²SCAN+rVV10": -2.0, "HSE06": -2.0, "DD-RSH-CAM": -2.0}, {"member": "As", "r²SCAN+rVV10": -1.0, "HSE06": -1.0, "DD-RSH-CAM": -1.0}, {"member": "Se", "r²SCAN+rVV10": 0.0, "HSE06": 0.0, "DD-RSH-CAM": 0.0}, {"member": "Br", "r²SCAN+rVV10": 1.0, "HSE06": 1.0, "DD-RSH-CAM": 1.0}, {"member": "Sn", "r²SCAN+rVV10": -2.0, "HSE06": -2.0, "DD-RSH-CAM": -2.0}, {"member": "Sb", "r²SCAN+rVV10": -1.0, "HSE06": -1.0, "DD-RSH-CAM": -1.0}, {"member": "Te", "r²SCAN+rVV10": 0.0, "HSE06": 0.0, "DD-RSH-CAM": 0.0}, {"member": "I", "r²SCAN+rVV10": 1.0, "HSE06": 1.0, "DD-RSH-CAM": 1.0}, {"member": "Bi", "r²SCAN+rVV10": -1.0, "HSE06": -1.0, "DD-RSH-CAM": -1.0}], "agreement": {"all methods": {"on_each_member's_sign": {"agree": 14, "disagree": 0, "too_close_to_tell": 3}, "on_each_pair's_order": {"agree": 107, "disagree": 0, "too_close_to_tell": 28}}, "HSE06 against r²SCAN+rVV10": {"on_each_member's_sign": {"agree": 13, "disagree": 0, "too_close_to_tell": 3}, "on_each_pair's_order": {"agree": 94, "disagree": 0, "too_close_to_tell": 26}, "mean_difference": 0.0, "mean_absolute_difference_as_percent_of_the_mean_size": 0.0, "mean_absolute_difference_in_changes_between_members_as_percent_of_their_mean_size": 0.0}, "DD-RSH-CAM against r²SCAN+rVV10": {"on_each_member's_sign": {"agree": 13, "disagree": 0, "too_close_to_tell": 3}, "on_each_pair's_order": {"agree": 94, "disagree": 0, "too_close_to_tell": 26}, "mean_difference": 0.0, "mean_absolute_difference_as_percent_of_the_mean_size": 0.0, "mean_absolute_difference_in_changes_between_members_as_percent_of_their_mean_size": 0.0}}}, {"quantity": "the distance from the guest to its nearest atom at that charge, in Å", "methods_and_checks": ["It is VASP's, in the first supercell, after a search in PBEsol, and wasn't checked against measurement. Each functional relaxes from the last one's structure, and stops once it's predicted to gain under 8 meV more (16 in r²SCAN, after its first step), so distances may be a few hundredths of an Å off its own minimum, or still the last one's."], "members": [{"member": "H", "r²SCAN+rVV10": 2.25}, {"member": "C", "r²SCAN+rVV10": 2.61}, {"member": "N", "r²SCAN+rVV10": 2.35}, {"member": "O", "r²SCAN+rVV10": 2.33}, {"member": "F", "r²SCAN+rVV10": 2.56}, {"member": "Si", "r²SCAN+rVV10": 2.83}, {"member": "P", "r²SCAN+rVV10": 2.87}, {"member": "Cl", "r²SCAN+rVV10": 3.1}, {"member": "Ge", "r²SCAN+rVV10": 2.86}, {"member": "As", "r²SCAN+rVV10": 2.93}, {"member": "Se", "r²SCAN+rVV10": 3.01}, {"member": "Br", "r²SCAN+rVV10": 3.15}, {"member": "Sn", "r²SCAN+rVV10": 2.96}, {"member": "Sb", "r²SCAN+rVV10": 2.99}, {"member": "Te", "r²SCAN+rVV10": 3.1}, {"member": "I", "r²SCAN+rVV10": 3.21}, {"member": "Bi", "r²SCAN+rVV10": 3.05}]}]}